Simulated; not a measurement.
{"formula": "TiRh5Si", "space_group": "P4/mmm", "property": "electric field gradients and quadrupole couplings", "method": {"name": "r²SCAN", "program": "dft", "known_error": "In our tests on 74 crystals, 83 quadrupole couplings of various elements lay typically 10% from the measured ones, and within 25% four times in five, though small ones can be far off."}, "notes": ["The gradients are for atoms at rest. Vzz is the tensor's principal value of largest size. A coupling is the size of eQVzz/h, for the isotope's tabulated quadrupole moment Q (Stone, IAEA, INDC(NDS)-0833, 2021). A site's number counts its element's sites in the structure's order."], "caution": "Some of these results are doubtful; see the notes after them.", "values": {"sites": {"Ti": {"Vzz_1e21_V_per_m2": -0.31, "asymmetry": 0.0, "Vzz_axis": "along c", "isotope": "49Ti", "quadrupole_coupling_size_MHz": 1.83, "highest_NQR_line_MHz": 0.392}, "Rh1": {"Vzz_1e21_V_per_m2": -9.01, "asymmetry": 0.0}, "Rh2": {"Vzz_1e21_V_per_m2": -3.83, "asymmetry": 0.21}, "Si": {"Vzz_1e21_V_per_m2": 1.08, "asymmetry": 0.0}}}, "structure": {"cell": {"a": 3.926, "c": 6.45}, "sites": [["Ti", "1a", 0, 0, 0], ["Rh", "1c", 0.5, 0.5, 0], ["Rh", "4i", 0, 0.5, 0.2853], ["Si", "1d", 0.5, 0.5, 0.5]], "relaxed_in": "r²SCAN", "starting_structure": "a calculated one from the Alexandria database"}, "ground_state": {"method": "r²SCAN", "program": "dft", "energy_above_hull_meV_per_atom": 70, "magnetic_order": "none"}, "notes_on_the_results": {"notes": ["At Rh1, Rh2 and Si, a coarser mesh of k-points may change the gradient by up to a quarter, or by 0.04 × 10²¹ V/m² where it is small."]}, "run_times": {"this_property": ["r²SCAN single point with electric field gradients (7 atoms, 4,046 k-points): 10 s on 16 vCPUs (AMD EPYC).", "r²SCAN single point with electric field gradients (7 atoms, 1,792 k-points): 36 s on 4 vCPUs (Intel Xeon).", "Together these used 5.1 vCPU-minutes."]}}